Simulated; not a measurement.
{"formula": "Ba3Au9Sn2", "space_group": "Immm", "property": "Mössbauer parameters", "of": {"nucleus": "119Sn"}, "method": {"name": "r²SCAN", "program": "dft", "known_error": "In our tests its isomer shifts missed 27 measured ones by 0.12 mm/s on average, and its splittings were typically a quarter off, and too large for tin(II)."}, "notes": ["The parameters are for atoms at rest. Velocities are for the γ ray of 23.87 keV. The splitting has the sign of eQVzz, for the excited level's tabulated quadrupole moment Q of −132 mb (Stone, IAEA, INDC(NDS)-0833, 2021).", "The isomer shift is against CaSnO₃ or SnO₂, from the density at the nucleus by a straight line that is fitted to the measured shifts of 27 sites. How well it ranks similar crystals hasn't been tested.", "Spin–orbit coupling is left out, which can move the gradients at and beside Au and Sn. In our tests it moved some heavy elements' by next to nothing, and Bi's in Bi₂Se₃ by over half."], "values": {"sites": {"Sn": {"isomer_shift_mm_per_s": 2.41, "quadrupole_splitting_mm_per_s": 0.62, "Vzz_1e21_V_per_m2": -6.81, "asymmetry": 0.8, "Vzz_axis": "along c"}}}, "structure": {"cell": {"a": 4.812, "b": 9.873, "c": 14.528}, "sites": [["Ba", "2a", 0, 0, 0], ["Ba", "4i", 0, 0, 0.2858], ["Au", "2d", 0.5, 0, 0.5], ["Au", "8l", 0, 0.2871, 0.1361], ["Au", "8l", 0, 0.3596, 0.3462], ["Sn", "4h", 0, 0.1813, 0.5]], "relaxed_in": "r²SCAN", "starting_structure": "a calculated one from the Alexandria database"}, "ground_state": {"method": "r²SCAN", "program": "dft", "energy_above_hull_meV_per_atom": 57, "magnetic_order": "none"}, "notes_on_the_results": {"notes": ["By Löwdin's projections, Sn's valence shell holds 1.63 s and 2.74 p electrons, of which the p orbital along the axis of Vzz holds 0.97 electrons, and the two across it 0.88 each on average. These counts move charge from anions to cations, so they compare only between sites with like neighbours, and to about 0.03 electron. In our tests an imbalance of under 0.2 electron followed the gradient poorly. In a few test crystals an s electron was worth about +3.6 mm/s of shift, and a p electron −0.4."]}, "run_times": {"this_property": ["r²SCAN single point with electric field gradients, 2 runs (14 atoms): 15 s (288 k-points) and 21 s (640 k-points) on 16 vCPUs.", "r²SCAN single point (14 atoms, 288 k-points): 17 s on 16 vCPUs (AMD EPYC).", "Together these used 14 vCPU-minutes."]}}